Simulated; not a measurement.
{"formula": "Ca5Ge3O11", "space_group": "P-1", "property": "point defect", "of": {"defect": "Ge vacancy", "site": ["Ge", "2i", 0.4542, 0.4263, 0.2675]}, "method": {"name": "r²SCAN supercell at one k-point, searched from several starting structures in PBEsol, corrected for its size, and set against HSE06's band edges", "program": "VASP 6.6.1, with our DFT code for the band edges and the permittivity, and pydefect 0.10.1 for the correction", "known_error": "This sort of defect wasn't checked systematically, but donors' levels deeper than 0.1 eV were 0.4 eV from measured ones on average, and anion vacancies' 0.6 eV; formation energies were 0.5 eV off for Schottky and Frenkel pairs, nearly all in halides, and a like calculation of neutral oxygen vacancies was 0.8 eV off."}, "notes": ["Only the nearest neighbours are listed, so longer bonds may be left out.", "The remaining notes are on the crystal's structure and ground state.", "The gap in r²SCAN is typically 20 to 30% too narrow, by our tests."], "caution": "Some of these results are doubtful; see the notes after them.", "values": {"stable_charges": null, "transition_levels": null, "formation_energy_with_fermi_level_at_valence_band_top_eV": null, "formation_energy_with_fermi_level_in_mid_gap_eV": null}, "structure": {"cell": {"a": 6.96, "b": 6.981, "c": 11.019, "alpha": 85.45, "beta": 84.47, "gamma": 77.53}, "sites": [["Ca", "2i", 0.0032, 0.0325, 0.2431], ["Ca", "2i", 0.0747, 0.4506, 0.7536], ["Ca", "2i", 0.2887, 0.7009, 0.0044], ["Ca", "2i", 0.318, 0.6743, 0.4931], ["Ca", "2i", 0.4596, 0.0947, 0.7681], ["Ge", "2i", 0.1939, 0.1828, 0.4636], ["Ge", "2i", 0.2059, 0.2142, 0.0159], ["Ge", "2i", 0.4542, 0.4263, 0.2675], ["O", "2i", 0.0107, 0.6859, 0.8946], ["O", "2i", 0.0251, 0.7118, 0.6051], ["O", "2i", 0.1319, 0.1533, 0.8766], ["O", "2i", 0.1645, 0.1579, 0.621], ["O", "2i", 0.248, 0.5779, 0.2117], ["O", "2i", 0.2834, 0.9664, 0.3873], ["O", "2i", 0.2924, 0.9941, 0.1025], ["O", "2i", 0.3658, 0.3414, 0.4237], ["O", "2i", 0.3742, 0.3612, 0.9633], ["O", "2i", 0.3991, 0.7788, 0.7956], ["O", "2i", 0.4085, 0.4274, 0.6696]], "relaxed_in": "r²SCAN", "starting_structure": "a measured one from the Crystallography Open Database"}, "ground_state": {"method": "r²SCAN", "program": "our DFT code", "energy_above_hull_meV_per_atom": 10, "magnetic_order": "none"}, "notes_on_the_results": {"notes": ["Charges from +4 to −4 were calculated, in a supercell of 114 atoms whose images lie 10.9 Å apart. There, at one mean-value k-point, away from Γ, VASP relaxed 78 defect structures with PBEsol, and then, with r²SCAN, the best at each charge that the defect held. A relaxation stops, often at its first step in the second functional, once it is predicted to gain under 4 meV more in the first or 8 meV in the second, and that gain is counted. One that runs out of steps may have up to 50 meV left. The size correction (after Kumagai and Oba) uses a static permittivity of 8.8 to 12.8 by axis. Of three sites it is on the one that is lowest at a charge of −4, by 0.11 and 1.72 eV in PBEsol. Its other charges were started only there, and on another site its levels may differ.", "The band edges are HSE06's, by our DFT code, 5.2 eV apart. Aligned by the mean electrostatic potential, HSE06's valence-band top lies 0.76 eV below r²SCAN's, and its conduction-band bottom 0.31 eV above r²SCAN's, whose gap is 4.11 eV with the supercell's settings. Unless it is said below, a deep level stays put while those edges move, so its depth changes by that edge's shift.", "The defect's levels aren't settled, since at a charge of +3, 0 and −2 a run didn't finish or didn't settle.", "The study goes on without counting those runs of the defect, so none of the numbers below is settled. That leaves no calculated state at a charge of +3, though one there may be stable. It may lie far lower, so any formation energy below may be far too high, and any charge beyond those that were calculated is a guess. As the Fermi level rises through the gap, the defect's charge goes from +2 to +1, then 0, then −2, then −3, then −4. (+2/+1) lies 0.16 eV above the valence-band top and 5.03 eV below the conduction-band bottom. (+1/0) lies 1.75 eV above the valence-band top and 3.44 eV below the conduction-band bottom. (0/−2) lies 2.68 eV above the valence-band top and 2.51 eV below the conduction-band bottom. It takes more than one electron at once (negative U), and there the charge −1 lies 0.16 eV higher. (−2/−3) lies 3.26 eV above the valence-band top and 1.93 eV below the conduction-band bottom. (−3/−4) lies 3.58 eV above the valence-band top and 1.61 eV below the conduction-band bottom.", "At a charge of −4, one Ca atom nearby moves 1.4 Å towards the site, and then has 5 O at 2.20 to 2.41 Å. At a charge of −3, with one unpaired electron and 90% of the atoms' spin on two O, one Ca atom nearby moves 1.4 Å towards the site, and then has 5 O at 2.21 to 2.36 Å. At a charge of −2, one Ca atom nearby moves 1.4 Å towards the site, and then has 5 O at 2.17 to 2.43 Å, and two O have formed a bond of 1.50 Å. At a charge of 0, one O atom nearby moves 2.4 Å, into the empty site, and then has 2 O at 1.47 Å. At a charge of +1, with one unpaired electron and 76% of the atoms' spin on two O, one O atom nearby moves 2.2 Å, into the empty site, and then has 2 O at 1.35 to 1.40 Å.", "Formation energy, not settled: 4.03 eV with the Fermi level in mid-gap (2.13 eV at the valence-band top and −4.53 eV at the conduction-band bottom), under the conditions of growth that favour the defect most, with a chemical potential, counted from the element at 0 K, of −3.53 eV for Ge, in equilibrium with O₂ gas at 1000 K and 1 bar, solid CaGeO₃ from the Materials Project and solid Ca₂GeO₄ from the Materials Project. Under the conditions that favour it least, it costs 3.53 eV more. Where the energy is below zero, the defect would form until it had moved the Fermi level. These energies put the crystal 10 meV per atom above its competing phases of other formulas, which is within the functional's error, so it is taken as level with them, which narrows the chemical potentials' range or fixes them.", "At a charge of −1 the defect can capture an electron from the conduction-band bottom, which frees 2.67 eV. Its luminescence isn't settled, since its levels aren't, so these numbers are only for information. The atoms then move, by 10.1 amu^½ Å in mass-weighted distance, and give 1.63 eV to phonons, so the emission peaks at 1.03 eV. Of that relaxation, 0.40 eV is the correction for the cell's size, mostly for the ions' polarisation beyond it. The motion and its forces are only those within the cell. By the forces that set off that motion, the phonons' mean energy is 63 meV, and so the Huang–Rhys factor is 26. That makes the band 0.75 eV wide at half its height in the cold, and 0.82 eV at 300 K. The two states' parabolas cross 0.16 eV up, which is the classical barrier to capture without light. Any error in HSE06's gap passes into these energies. This capture is at the level (−1/−2), 2.52 eV above the valence-band top and 2.67 eV below the conduction-band bottom. That isn't among the levels above, since the state at a charge of −1 misses being stable by 0.16 eV where it comes nearest. In that state, with one unpaired electron and 95% of the atoms' spin on three O, one O atom nearby moves 1.1 Å, and then has 1 O at 1.39 Å, while 3 other O atoms move 0.6 to 0.9 Å.", "At a charge of +2, 0 and −2 at least one starting structure didn't settle, or rearranged the whole cell, and is left out. At a charge of −2 or above, the vacancy's holes can bond the anions around it in many ways. So further starting structures brought those anions together, or moved one towards the empty site. The most promising new structures, if any, were also relaxed in r²SCAN, and count where it finds them clearly lower. A still lower one isn't ruled out. That near the valence-band top, and at so high a charge, (+2/+1) may not lie in the gap at all, given the error of the correction for the cell's size."]}, "run_times": {"this_property": ["Our DFT code, r²SCAN single point (38 atoms, 18 k-points): 9 s on 16 vCPUs (AMD EPYC).", "Our DFT code, HSE06 single point with band energies (38 atoms, 12 k-points, bands at 2 k-points): 4.3 min on 16 vCPUs (AMD EPYC).", "Our DFT code, r²SCAN single point with band energies (38 atoms, 48 k-points, bands at 4 k-points): 20 s on 16 vCPUs (AMD EPYC).", "Our DFT code, r²SCAN DFPT Γ-point phonons, permittivity and Born charges with their ground state (38 atoms, 18 k-points, further k-points of its own for the field's response): 2.5 min on 16 vCPUs (AMD EPYC).", "pydefect, finite-size charge corrections, 72 runs: 2 to 6 s each on 4 vCPUs, summing to 3.5 min.", "Its runs, timed or not, include those on the perfect crystal, and any on an element, but not those behind its hull of competing phases."]}}